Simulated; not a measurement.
{"formula": "La4MgGa2", "space_group": "R-3m", "property": "electric field gradients and quadrupole couplings", "method": {"name": "r²SCAN", "program": "dft", "known_error": "In our tests on 74 crystals, 83 quadrupole couplings of various elements lay typically 10% from the measured ones, and within 25% four times in five, though small ones can be far off."}, "notes": ["The gradients are for atoms at rest. Vzz is the tensor's principal value of largest size. A coupling is the size of eQVzz/h, for the isotope's tabulated quadrupole moment Q (Stone, IAEA, INDC(NDS)-0833, 2021). A site's number counts its element's sites in the structure's order."], "caution": "Some of these results are doubtful; see the notes after them.", "values": {"sites": {"La1": {"Vzz_1e21_V_per_m2": -9.1, "asymmetry": 0.0, "isotope": "139La", "quadrupole_coupling_size_MHz": 45.3, "highest_NQR_line_MHz": 9.72}, "La2": {"Vzz_1e21_V_per_m2": -0.45, "asymmetry": 0.0, "isotope": "139La", "quadrupole_coupling_size_MHz": 2.26, "highest_NQR_line_MHz": 0.483}, "Mg": {"Vzz_1e21_V_per_m2": -0.25, "asymmetry": 0.0, "isotope": "25Mg", "quadrupole_coupling_size_MHz": 1.2, "highest_NQR_line_MHz": 0.359}, "Ga": {"Vzz_1e21_V_per_m2": -0.91, "asymmetry": 0.0, "Vzz_axis": "along c (towards a neighbouring La)", "isotope": "69Ga", "quadrupole_coupling_size_MHz": 3.75, "highest_NQR_line_MHz": 1.88}}}, "structure": {"cell": {"a": 5.312, "c": 25.687}, "sites": [["La", "6c", 0, 0, 0.1348], ["La", "6c", 0, 0, 0.3862], ["Mg", "3a", 0, 0, 0], ["Ga", "6c", 0, 0, 0.2578]], "relaxed_in": "r²SCAN", "starting_structure": "a calculated one from the Alexandria database"}, "ground_state": {"method": "r²SCAN", "program": "dft", "energy_above_hull_meV_per_atom": 63, "magnetic_order": "none"}, "notes_on_the_results": {"notes": ["By Löwdin's projections, Ga's p orbital along the axis of Vzz holds 0.86 electrons, and the two across it 0.84 each on average. These counts move charge from anions to cations, so they compare only between sites with like neighbours, and to about 0.03 electron. In our tests an imbalance of under 0.2 electron followed the gradient poorly.", "At La1, La2 and Mg, a coarser mesh of k-points may change the gradient by up to a quarter, or by 0.04 × 10²¹ V/m² where it is small."]}, "run_times": {"this_property": ["r²SCAN single point with electric field gradients (7 atoms, 2,048 k-points): 16 s on 16 vCPUs (AMD EPYC).", "r²SCAN single point with electric field gradients (7 atoms, 864 k-points): 21 s on 4 vCPUs (AMD EPYC).", "r²SCAN single point (7 atoms, 500 k-points): 27 s on 4 vCPUs (AMD EPYC).", "Together these used 7.5 vCPU-minutes."]}}